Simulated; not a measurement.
{"formula": "TlOsH2Br8", "space_group": "C2/m", "property": "electric field gradients and quadrupole couplings", "method": {"name": "r²SCAN+rVV10", "program": "dft", "known_error": "These runs use the DFT code's usual PAW data, as the ground state did."}, "notes": ["The gradients are for atoms at rest. Vzz is the tensor's principal value of largest size. A coupling is the size of eQVzz/h, for the isotope's tabulated quadrupole moment Q (Stone, IAEA, INDC(NDS)-0833, 2021). A site's number counts its element's sites in the structure's order.", "Spin–orbit coupling is left out, which can move the gradients at and beside Tl and Os. In our tests it moved some heavy elements' by next to nothing, and Bi's in Bi₂Se₃ by over half.", "We haven't compared a gradient at Tl and Os with measurement, so the known error doesn't cover it.", "The gradients are those of the magnetic state, whose order, uneven filling of the orbitals or slight distortion can give a site a gradient or an asymmetry that the structure's symmetry forbids. Where it makes a site's atoms differ, the largest is given. An NQR line leaves out the hyperfine field of that order, which would split it.", "Our tests had no ²H.", "The gradient at Os depends on how its open d shell is filled, which spin–orbit coupling, left out here, can change. In our tests on four salts of Fe with nearly degenerate d orbitals, the splittings were mostly 1.6 to 3 times too large.", "The remaining notes are on the crystal's structure and ground state.", "Without a U, the gap in r²SCAN+rVV10 of a compound with moments on an open d shell can be several times too narrow.", "The magnetic orders were compared without spin–orbit coupling, which is strong on Os, and can change which is lowest.", "r²SCAN+rVV10 can choose the wrong magnetic order, or give one to a crystal that really has none."], "structure": {"cell": {"a": 10.64, "b": 7.278, "c": 8.748, "beta": 99.06}, "sites": [["Tl", "2a", 0, 0, 0], ["Os", "2c", 0, 0, 0.5], ["H", "4i", 0.2818, 0, 0.7828], ["Br", "4i", 0.2323, 0, 0.5133], ["Br", "4i", 0.3151, 0, 0.9509], ["Br", "8j", 0.0188, 0.2422, 0.6999]], "relaxed_in": "r²SCAN+rVV10", "starting_structure": "a calculated one from the Alexandria database"}, "values": {"sites": {"Tl": {"Vzz_1e21_V_per_m2": -15.8, "asymmetry": 0.54}, "Os": {"Vzz_1e21_V_per_m2": 3.63, "asymmetry": 0.04, "Vzz_axis": "at 84° to its shortest bond (to Br)", "isotope": "189Os", "quadrupole_coupling_size_MHz": 75.5, "highest_NQR_line_MHz": 37.8}, "H": {"Vzz_1e21_V_per_m2": 1.51, "asymmetry": 0.02, "isotope": "2H", "quadrupole_coupling_size_MHz": 0.104, "highest_NQR_line_MHz": 0.079}, "Br1": {"Vzz_1e21_V_per_m2": 36.1, "asymmetry": 0.18, "isotope": "79Br", "quadrupole_coupling_size_MHz": 269, "highest_NQR_line_MHz": 135}, "Br2": {"Vzz_1e21_V_per_m2": 58.8, "asymmetry": 0.09, "isotope": "79Br", "quadrupole_coupling_size_MHz": 439, "highest_NQR_line_MHz": 220}, "Br3": {"Vzz_1e21_V_per_m2": 37.7, "asymmetry": 0.32, "isotope": "79Br", "quadrupole_coupling_size_MHz": 281, "highest_NQR_line_MHz": 143}}}, "ground_state": {"method": "r²SCAN+rVV10", "program": "dft", "energy_above_hull_meV_per_atom": 19, "magnetic_order": "antiferromagnetic"}, "notes_on_the_results": {"notes": ["By Löwdin's projections in the DFT code, Os's d orbitals hold 6.38 electrons, and dxy + dx²−y² − (dxz + dyz)/2 − dz² is +0.02, with z along the axis of Vzz. These counts move charge from anions to cations, so they compare only between sites with like neighbours, and to about 0.03 electron. A positive imbalance makes Vzz more positive, but uneven p orbitals, which aren't counted, often outweigh it.", "The remaining notes are on the crystal's structure and ground state.", "The crystal's relaxation began in space group P-1 with 12 atoms in the primitive cell, and ended within 0.03 Å of the higher symmetry of space group C2/m."]}, "run_times": {"this_property": ["r²SCAN+rVV10 single point with electric field gradients (24 atoms, 64 k-points, spin-polarised): 1.8 min on 16 vCPUs (Intel Xeon).", "r²SCAN+rVV10 single point (24 atoms, 64 k-points, spin-polarised): 1.8 min on 16 vCPUs (Intel Xeon).", "Together these used 57 vCPU-minutes."]}}